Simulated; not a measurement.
{"formula": "NbV2As3", "space_group": "Pmc2_1", "property": "Bader charges", "method": {"name": "r²SCAN, with Bader's analysis of the density", "program": "our DFT code", "known_error": "In our tests on over 100 crystals, our DFT code's and VASP's mean charges of an element differed by 0.01 e in the median, and by about 0.3 e at most, in perchlorates, where our DFT code's match a calculation with all the electrons."}, "notes": ["Sites are numbered by element in the order of the structure's list, and are given only where an element's atoms differ by 0.05 e or more.", "A Bader charge is not an oxidation state: in a salt it's usually smaller, and in an alloy it also counts how the atoms share the space.", "Our own script averages the atoms' charges, and gives any maximum of the density on a bond between two like atoms of a non-metal or metalloid to those atoms.", "Electrons between the atoms, as in an electride, count as an atom's unless the density has a maximum there."], "caution": "The crystal's structure or ground state is in some doubt; see the notes after the results.", "values": {"mean_charges_e": {"Nb": 1.17, "V": 1.05, "As": -1.09}, "charges_of_unlike_sites_e": {"V1": 1.02, "V2": 1.08}, "mean_basin_volumes_Å3": {"Nb": 14.5, "V": 11.0, "As": 20.7}}, "structure": {"cell": {"a": 3.43, "b": 9.662, "c": 5.946}, "sites": [["Nb", "2a", 0, 0.111, 0], ["V", "2a", 0, 0.2202, 0.487], ["V", "2b", 0.5, 0.4687, 0.5013], ["As", "2a", 0, 0.3816, 0.7985], ["As", "2b", 0.5, 0.0691, 0.6652], ["As", "2b", 0.5, 0.2871, 0.1936]], "relaxed_in": "r²SCAN", "starting_structure": "a calculated one from the Alexandria database"}, "ground_state": {"method": "r²SCAN", "program": "our DFT code", "energy_above_hull_meV_per_atom": 57, "magnetic_order": "antiferromagnetic"}, "notes_on_the_results": {"notes": ["The remaining notes are on the crystal's structure and ground state.", "Only some starts reach its moments, and DFT often gives such a metal moments that the real one lacks, so this one's may not be real.", "The ground state's bands, in r²SCAN, touch or overlap only slightly, and that functional can close a real gap."]}, "run_times": {"this_property": ["Our DFT code, r²SCAN single point with Bader charges (12 atoms, 440 k-points, spin-polarised): 95 s on 16 vCPUs (AMD EPYC)."]}}